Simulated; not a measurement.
{"formula": "Ti2GeO6", "space_group": "P4_2/mnm", "property": "spin–orbit splittings at the band edges", "method": {"name": "r²SCAN with spin–orbit coupling", "program": "dft", "known_error": "In our tests on 11 semiconductors with no atom heavier than tellurium, r²SCAN's split-off energies were typically 5% under the measured ones (in Carrier and Wei, arXiv:cond-mat/0403409), while its gaps are usually too narrow, and its spin splittings have had only one test against measurement (Sakano et al., arXiv:1205.3005)."}, "notes": ["The bands, and so the gap, were made self-consistent with spin–orbit coupling, with no atom moved.", "The crystal has an inversion, which with time reversal keeps every level twofold, so no band's spins are split.", "The remaining notes are on the crystal's structure and ground state.", "The gap in r²SCAN is typically 20 to 30% too narrow, by our tests."], "structure": {"cell": {"a": 4.534, "c": 8.807}, "sites": [["Ti", "4e", 0, 0, 0.3344], ["Ge", "2a", 0, 0, 0], ["O", "4f", 0.2996, 0.2996, 0], ["O", "8j", 0.3077, 0.3077, 0.3385]], "relaxed_in": "r²SCAN", "starting_structure": "a calculated one from the Alexandria database"}, "values": {"r²SCAN_gap_without_the_coupling_eV": 1.77, "r²SCAN_gap_with_the_coupling_eV": 1.77, "valence_top_at": "Γ", "conduction_bottom_at": "Γ", "valence_spin_splitting_meV": 0, "valence_spin_splitting_coefficient_α_eV_Å": 0, "conduction_spin_splitting_meV": 0, "conduction_spin_splitting_coefficient_α_eV_Å": 0}, "ground_state": {"method": "r²SCAN", "program": "dft", "energy_above_hull_meV_per_atom": 34, "magnetic_order": "none"}, "notes_on_the_results": {"notes": ["Without the coupling, neither edge is a threefold level that lies clear of the other bands, so no split-off energy is given."]}, "run_times": {"this_property": ["r²SCAN+SOC single point with band energies (18 atoms, 75 k-points, with a search for the band edges over many further k-points): 8 s on 16 vCPUs (AMD EPYC)."]}}